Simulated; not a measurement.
{"formula": "Ba3ZrSn2O9", "space_group": "P-3m1", "property": "Seebeck coefficient against doping and temperature", "of": {"carriers": "electrons"}, "method": {"name": "Boltzmann equation at a constant relaxation time, on r²SCAN's bands with spin–orbit coupling", "program": "The DFT code and BoltzTraP2 26.3.1", "known_error": "In our only tests with gaps over 1 eV in r²SCAN, on three oxides and TiCoSb, whose gaps reach 2.2 eV, it fell short of all 14 measured coefficients, typically by a third."}, "notes": ["BoltzTraP2 interpolated the bands from 172 k-points that symmetry leaves distinct, and misses further points near the edges by about 2 meV.", "Each mass is that of one parabolic band with as many electrons and the same conductivity or Seebeck coefficient.", "The values without an axis are for grains of all orientations side by side.", "While one sign of carrier conducts, the coefficient depends on how the relaxation time changes with energy, and not on its length. The second set of values has scattering in proportion to the density of states, which in doped crystals missed measurements by more, nearly always falling short, and sometimes had the wrong sign.", "The highest power factor is sought among the dopings of 10¹⁷ to 10²¹ per cm³ that give the coefficient the carriers' own sign, and leave the Fermi level within 0.5 eV of the gap.", "Doping only moves the Fermi level in the static crystal's bands, which is crude at 10²¹ per cm³. Phonon drag and polarons are left out, and whether the crystal can be so doped or so heated isn't calculated.", "The remaining notes are on the crystal's structure and ground state.", "The gap in r²SCAN is typically 20 to 30% too narrow, by our tests."], "caution": "Some of these results are doubtful; see the notes after them.", "values": {"net_doping_per_cm3": [1e+18, 1e+19, 1e+20, 1e+21], "seebeck_coefficient_microvolt_per_K": {"300 K": [-362, -176, -51, null], "600 K": [-452, -259, -98, null], "900 K": [-507, -311, -136, null]}, "seebeck_coefficient_with_scattering_by_density_of_states_microvolt_per_K": {"300 K": [-311, -134, -28, null], "600 K": [-400, -209, -58, null], "900 K": [-452, -257, -86, null]}, "seebeck_coefficient_by_axis_microvolt_per_K": {"a": {"300 K": [-362, -176, -52, null], "600 K": [-454, -260, -100, null], "900 K": [-510, -314, -140, null]}, "c": {"300 K": [-360, -174, -48, null], "600 K": [-448, -254, -90, null], "900 K": [-498, -302, -123, null]}}, "conductivity_over_relaxation_time_1e18_per_ohm_m_s": {"300 K": [0.078, 0.77, 7.0, null], "600 K": [0.074, 0.74, 6.8, null], "900 K": [0.071, 0.7, 6.5, null]}, "conductivity_over_relaxation_time_by_axis_1e18_per_ohm_m_s": {"a": {"300 K": [0.087, 0.86, 8.0, null], "600 K": [0.084, 0.83, 7.8, null], "900 K": [0.081, 0.8, 7.6, null]}, "c": {"300 K": [0.059, 0.58, 5.0, null], "600 K": [0.055, 0.54, 4.8, null], "900 K": [0.051, 0.5, 4.4, null]}}, "fermi_level_above_the_conduction_band_bottom_eV": {"300 K": [-0.04, 0.03, 0.2, null], "600 K": [-0.14, -0.01, 0.19, null], "900 K": [-0.26, -0.08, 0.17, null]}, "conductivity_mass_in_electron_masses": {"300 K": [0.36, 0.37, 0.4, null], "600 K": [0.38, 0.38, 0.41, null], "900 K": [0.4, 0.4, 0.43, null]}, "seebeck_mass_in_electron_masses": {"300 K": [0.36, 0.36, 0.37, null], "600 K": [0.36, 0.37, 0.38, null], "900 K": [0.37, 0.37, 0.38, null]}, "highest_power_factor_over_relaxation_time_1e10_W_per_m_K2_s": {"300 K": 2.5, "600 K": 6.8, "900 K": 12}, "doping_at_that_power_factor_per_cm3": {"300 K": 2e+19, "600 K": 5e+19, "900 K": 1e+20}, "seebeck_coefficient_at_that_power_factor_microvolt_per_K": {"300 K": -131, "600 K": -136, "900 K": -138}, "gap_of_these_bands_eV": 3.52}, "structure": {"cell": {"a": 5.875, "c": 7.197}, "sites": [["Ba", "1a", 0, 0, 0], ["Ba", "2d", "1/3", "2/3", 0.3302], ["Zr", "1b", 0, 0, 0.5], ["Sn", "2d", "1/3", "2/3", 0.8339], ["O", "3e", 0.5, 0, 0], ["O", "6i", 0.1677, 0.8323, 0.6683]], "relaxed_in": "r²SCAN", "starting_structure": "a calculated one from the Alexandria database"}, "ground_state": {"method": "r²SCAN", "program": "dft", "energy_above_hull_meV_per_atom": 0, "magnetic_order": "none"}, "notes_on_the_results": {"notes": ["The bands have a gap of 3.52 eV, against a gap of 3.52 eV without spin–orbit coupling.", "Within 0.3 eV of their bottom, the conduction bands have minima at Γ (one valley).", "A null Seebeck coefficient at one doping is where the Fermi level would lie over 0.5 eV beyond the gap, which wasn't calculated."]}, "run_times": {"this_property": ["r²SCAN+SOC single point with band energies, 3 runs (15 atoms, 4×4×4 k-mesh): from 12 s (bands at 16 k-points) to 44 s (bands at 161 k-points) on 16 vCPUs (AMD EPYC), summing to 73 s.", "BoltzTraP2, band interpolation and Boltzmann transport (15 atoms, 15 bands, 172 irreducible k-points): 8 s on 4 vCPUs (AMD EPYC).", "BoltzTraP2, band interpolation and search for valleys (15 atoms, 15 bands, 172 irreducible k-points): 4 s on 4 vCPUs (AMD EPYC).", "Together these used 20 vCPU-minutes."]}}